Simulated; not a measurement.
{"formula": "PtSbSe", "space_group": "P2_13", "property": "orbital make-up of the electronic states", "method": {"name": "r²SCAN, with Löwdin's projections of the states", "program": "our DFT code", "known_error": "In our tests on 61 crystals, our DFT code and VASP agreed within 0.05 eV on a centre and 1 point on a share nine times in ten, but another choice of orbitals often changes a share by 10 to 60% of itself, and typically moves a centre by 0.1 eV, or by 0.3 for an early metal's d and 0.7 for a metal's p."}, "notes": ["Our DFT code projects the states on free atoms' orbitals, made orthogonal by Löwdin's method, and our own script averages over energy, so counts and shares are approximate.", "A shell's centre is the mean energy of the middle 80% of its filled states, over all its element's atoms, and its marks are the means around their 10% and 90% points. Its count includes its share of the bonds, so a formally empty shell has one too.", "Energies are from the Fermi level, and states are counted down to −12 eV, or −17 for Sb 5s, Sb 5p and Se 4p. A shell may have gaps between its marks, so its centre is a mean and needn't be a level. Weight in a distant band can pull a mark far out, and the centre too.", "Densities of states are of both spins, and are converged to about 5%, except beside narrow peaks and in dips. Those at the Fermi level are averaged over about 0.1 eV, so beside a steep edge they take in its tail.", "The rest of the states lies in shells that aren't named, such as most elements' outer s, or in no orbital, as between the atoms. Most metals' empty p shells aren't projected on, so their neighbours' counts and shares take in part of that weight.", "These states are calculated without spin–orbit coupling, which would split Pt 5d, Sb 5p and Se 4p."], "structure": {"cell": {"a": 6.39}, "sites": [["Pt", "4a", 0.0002, 0.0002, 0.0002], ["Sb", "4a", 0.6234, 0.6234, 0.6234], ["Se", "4a", 0.3815, 0.3815, 0.3815]], "relaxed_in": "r²SCAN", "starting_structure": "a calculated one from the Materials Project"}, "values": {"filled_shells": {"Pt 5d": {"electrons_per_atom": 8.9, "centre_eV": -4.08, "lower_mark_eV": -6.0, "upper_mark_eV": -2.3}, "Sb 5s": {"electrons_per_atom": 1.8, "centre_eV": -9.91, "lower_mark_eV": -11.8, "upper_mark_eV": -3.3}, "Sb 5p": {"electrons_per_atom": 2.9, "centre_eV": -4.42, "lower_mark_eV": -8.0, "upper_mark_eV": -1.7}, "Se 4p": {"electrons_per_atom": 4.4, "centre_eV": -4.39, "lower_mark_eV": -7.1, "upper_mark_eV": -1.7}}, "states_at_the_fermi_level_per_eV_per_atom": 0.44, "mean_states_per_eV_per_atom_in_ranges_from_the_fermi_level": {"−1.5 to 0 eV": 0.22, "−0.3 to 0 eV": 0.49, "0 to 0.3 eV": 0.26, "0 to 1.5 eV": 0.43}, "shares_at_the_fermi_level_percent": {"Pt 5d": 37, "Se 4p": 29, "Sb 5p": 18, "Sb 5s": 10, "the rest": 7}, "states_at_the_fermi_level_per_eV_per_atom_of_its_element": {"Pt 5d": 0.49, "Sb 5s": 0.13, "Sb 5p": 0.23, "Se 4p": 0.38}}, "ground_state": {"method": "r²SCAN", "program": "our DFT code", "energy_above_hull_meV_per_atom": 22, "magnetic_order": "none"}, "notes_on_the_results": {"notes": ["Within 1.5 eV of the Fermi level the density of states, per eV and atom and averaged over about 0.1 eV, is highest (0.60) at +1.35 eV. Unaveraged, it is under 0.002, as in a gap or a very light band, from about −1.52 to −1.02 eV."]}, "run_times": {"this_property": ["Our DFT code, r²SCAN single point with density of states (12 atoms, 6×6×6 k-mesh, 11×11×11 k-mesh for the density of states): 22 s on 16 vCPUs (AMD EPYC)."]}}